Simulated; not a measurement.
{"material": "Li2AgAl", "structure_type": "space group F-43m", "space_group": "F-43m (216)", "method": "Plane-wave PAW DFT, on a perfect, fully ordered crystal. r²SCAN, PBEsol and RPBE each relaxed it at 0 K within its space group, and searched its primitive cell for a lower electronic or magnetic state. Each keeps its own lattice. The main method is r²SCAN, whose lattice and moments any further method takes, with no such search. Spin–orbit coupling is left out unless it's named. The linearised Boltzmann equation was solved with harmonic phonons and their couplings from density-functional perturbation theory. It leaves out thermal expansion, anharmonicity, defects, and scattering by other electrons or by spins. A mean resistivity is that of the mean conductivity. A mean free path is the Fermi surface's ρλ over the resistivity, unless it's weighted by the current.", "lab_check": "This method missed its lab check. At room temperature the main method differed from the measured phonon-limited resistivities of 10 compounds by a factor of 1.6 on average (7 too low). Studies of one compound can differ by 70%. It differed from 16 less certain values, most of which include defects' resistance, by a factor of 1.9 on average (15 too low).", "conventional_cell_by_method": {"r²SCAN": {"a_A": 6.272}, "PBEsol": {"a_A": 6.2263}, "RPBE": {"a_A": 6.3873}}, "primitive_cell_in_r²SCAN": {"vectors_A": [[0.0, 3.136, 3.136], [3.136, 0.0, 3.136], [3.136, 3.136, 0.0]], "fractional_sites": [["Li", 0.0, 0.0, 0.0], ["Li", 0.25, 0.25, 0.25], ["Ag", 0.5, 0.5, 0.5], ["Al", 0.75, 0.75, 0.75]]}, "by_method": {"r²SCAN": {"resistivity_uohm_cm": {"295 K": 6.62, "373 K": 8.67, "673 K": 16.3}, "at_295_K": {"mean_free_path_nm": 13.4, "current_weighted_mean_free_path_nm": 14.0}, "on_the_0_K_Fermi_surface": {"electron_phonon_coupling": 0.371, "transport_coupling": 0.375, "log_mean_phonon_meV": 19.5, "squared_plasma_energy_eV2": 60.8}}, "PBEsol": {"resistivity_uohm_cm": {"295 K": 6.37, "373 K": 8.36, "673 K": 15.7}, "at_295_K": {"mean_free_path_nm": 13.8, "current_weighted_mean_free_path_nm": 14.3}, "on_the_0_K_Fermi_surface": {"electron_phonon_coupling": 0.345, "transport_coupling": 0.349, "log_mean_phonon_meV": 19.6, "squared_plasma_energy_eV2": 58.6}}, "RPBE": {"resistivity_uohm_cm": {"295 K": 7.41, "373 K": 9.66, "673 K": 18.1}, "at_295_K": {"mean_free_path_nm": 12.4, "current_weighted_mean_free_path_nm": 12.9}, "on_the_0_K_Fermi_surface": {"electron_phonon_coupling": 0.373, "transport_coupling": 0.37, "log_mean_phonon_meV": 18.0, "squared_plasma_energy_eV2": 54.4}}, "r²SCAN with spin–orbit coupling": {"resistivity_uohm_cm": {"295 K": 6.67, "373 K": 8.73, "673 K": 16.4}, "at_295_K": {"mean_free_path_nm": 13.3, "current_weighted_mean_free_path_nm": 13.9}, "on_the_0_K_Fermi_surface": {"electron_phonon_coupling": 0.371, "transport_coupling": 0.375, "log_mean_phonon_meV": 19.5, "squared_plasma_energy_eV2": 60.5}}}, "mean_resistivity_at_295_K": {"range_across_methods_as_percent_of_their_mean": 15.0, "over_copper's_in_the_same_functional": {"r²SCAN": 3.99, "PBEsol": 3.93, "RPBE": 3.97, "r²SCAN with spin–orbit coupling": 4.02}}, "convergence_in_r²SCAN_at_295_K": {"meshes": {"electrons": [16, 16, 16], "phonons": [4, 4, 4], "scattering": [16, 16, 16]}, "compared_with": "only a scattering mesh of half the divisions", "largest_change_of_the_resistivity_along_an_axis_percent": 0.2}, "run_times": ["r²SCAN relaxation of the crystal, with a search for lower electronic states, in the DFT code (4 atoms): 68 s on 32 vCPUs (Intel Xeon).", "PBEsol relaxation of the crystal, with a search for lower electronic states, in the DFT code (4 atoms): 23 s on 32 vCPUs (Intel Xeon).", "RPBE relaxation of the crystal, with a search for lower electronic states, in the DFT code (4 atoms): 23 s on 32 vCPUs (AMD EPYC 9755).", "r²SCAN phonons and phonon-limited resistivity, in the DFT code (4 atoms): 297 s on 32 vCPUs (AMD EPYC 9755).", "PBEsol phonons and phonon-limited resistivity, in the DFT code, 2 runs (4 atoms): 249 to 254 s each on 32 vCPUs (AMD EPYC, AMD EPYC 9755).", "RPBE phonons and phonon-limited resistivity, in the DFT code, 2 runs (4 atoms): 40 to 42 s each on one H100.", "r²SCAN with spin–orbit coupling phonons and phonon-limited resistivity, in the DFT code (4 atoms): 788 s on 32 vCPUs (AMD EPYC).", "r²SCAN phonons and phonon-limited resistivity, in the DFT code (4 atoms): 64 s on one H100.", "r²SCAN with spin–orbit coupling phonons and phonon-limited resistivity, in the DFT code (4 atoms): 76 s on one H100."]}